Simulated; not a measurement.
{"property": "core-level binding energies and their shifts (XPS)", "surface": "bare TiN(100)", "species": "Ru(dmbd)(CO)3 (tricarbonyl(2,3-dimethylbutadiene)ruthenium), adsorbed whole. 3 of its O are each bonded to 1 Ti of the surface; 2 of its C are each bonded to 1 Ti of the surface.", "structure_from": "r²SCAN+rVV10 in our DFT code relaxed it, after a search with a learned potential. It's the lowest structure found in which the adsorbate stays whole, and its reactions, which may lead lower, weren't searched for. In that functional it lies at -1.79 eV from the clean slab and the free adsorbate.", "series": ["Core levels after adsorption of compounds of Ru on bare TiN(100), changing the ligands", "Core levels after adsorption of Ru(dmbd)(CO)3 on the metals, nitrides and oxides that meet in selective deposition, changing the surface"], "slab": "The slab was cut from the bulk crystal, with 4 atomic layers. The lowest 2 are held at the bulk's places. Here its cell has 52 Ti, 52 N, Ru, 9 C, 10 H and 3 O in all, on 1.16 nm², which makes 0.86 of the added species per nm².", "definition": "A binding energy is the energy that takes one electron out of that atom's core shell, with the other electrons relaxed and the nuclei held, as in the main line of an X-ray photoelectron spectrum (XPS). It counts from the Fermi level. For a shift from a gas, the clean face's work function is added. A shift is this line less the other, so that a positive one is a higher binding energy. Its initial-state part is the change in the depth of the shell's Kohn–Sham level without a hole, and its final-state part is the rest, which is negative where the hole is better screened. Satellites, multiplets and vibrations are left out.", "method": "Plane-wave PAW DFT in VASP 6.6.1, in r²SCAN, RPBE and PBEsol, all on that one structure, with a cutoff of 450 eV, real-space projectors, Gaussian smearing of 0.15 eV, a Γ-centred 3×3 mesh, and the Coulomb kernel cut off across the vacuum. The PAW files are Ti_sv, N_GW, Ru, C, H and O. Each energy is the difference of two self-consistent total energies, with and without the hole (ΔSCF). The hole is spherical and has no spin, and the rest of the core is frozen. The runs have no spin. The electron goes to the Fermi level. Our own classical correction, for a charge and its mirror image with the calculated dipole, takes out the repulsion of the hole's periodic images. Charges are Bader's, from critic2, and count the hole's own. They're only a rough guide to a shift, since a hole makes its atom's basin swell, and the border between two atoms of one element moves easily. So a species' gain of Bader electrons overstates what the hole draws from the slab, most of all where its atom is bonded to the surface. A bond here is a distance within about 0.4 Å of the sum of two covalent radii.", "scale": "The calculation gives only differences, so each functional is made to match one measured line of each element, which no shift depends on: Ru 3d5/2 at 280 eV from the Fermi level in ruthenium (as given by the X-Ray Data Booklet); O 1s at 539.9 eV in H2O gas (as given by Ozaki et al., 2016); C 1s at 290.84 eV in CH4 gas (as given by Wang and Chong, 2025); Ti 2p3/2 at 453.8 eV from the Fermi level in titanium (as given by the X-Ray Data Booklet); N 1s at 405.52 eV in NH3 gas (as given by Jana and Herbert, 2023).", "known_errors": "Our lab check was on faces of metals, clean and with atoms or small molecules. r²SCAN missed 19 measured shifts of the substrate's own top atoms by 0.07 eV on average, or 20% of their mean size (RPBE by 0.06 eV and PBEsol by 0.06 eV), and by 0.1 at most, and had the right sign in 15 of the 15 of 0.2 eV or more. It missed 34 binding energies by 0.20 eV on average, or 0.05% (RPBE by 0.26 eV and PBEsol by 0.27 eV), and by 0.7 at most. In a change of those from one species or surface to another it missed by 0.29 eV, or 23% of the changes' mean size. That met our own marks. It had no case like this one, with such a species on this sort of substrate, so these values' errors may be larger. A transition metal's own line in a compound is less sure: r²SCAN missed 6 measured shifts of Ti, Cr, Fe and Co between gases by 0.45 eV on average, or 18% (HSE06 by 0.30 eV). The scale of Ru and Ti is set in a metallic crystal, and carries over to other materials less well. On such scales r²SCAN's binding energies of gases were off from measurements by -0.1 to +0.1 eV for Sn, -1.2 to -0.3 eV for Ti, -1.1 to -0.3 eV for Cr, +0.3 to +0.4 eV for Fe and +0.2 to +0.9 eV for Co (at most 0.3%), and no other element was tested. A distance between such a line and another element's has that error too, and shifts between like compounds should be surer. On the molecules by which we chose the PAW files, r²SCAN's shifts differed on average from those of all-electron PySCF, whose whole core relaxes, by 0.34 eV for Ru (5%; 3 molecules; 0.07 eV in the final-state part alone), 0.03 eV for O (2%; 8 molecules; 0.05 eV in the final-state part alone), 0.05 eV for C (1%; 10 molecules; 0.03 eV in the final-state part alone), 0.09 eV for Ti (3%; 3 molecules; 0.10 eV in the final-state part alone) and 0.04 eV for N (1%; 8 molecules; 0.02 eV in the final-state part alone). In tests on Al, Cu or Ru, a line moved by 0.02 eV on average and 0.07 at most with the holes twice as far apart, at the same coverage (6 holes, in PBEsol); by 0.01 eV on average and 0.02 at most with a finer k-mesh (6 holes, in PBEsol); by 0.04 eV on average and 0.14 at most with a cutoff of 600 eV and exact projectors (6 holes, in r²SCAN). At the top of a tall species the holes' distance moved one by 0.11 eV. No thicker slab of a metal was tested. No shift of a surface species from a free molecule was checked against measurements, and such a one also has the error of the face's vacuum level. The lines are for this coverage, and include the field of the species in the other cells. In three PBEsol tests outside metals, a quarter of the coverage moved a line by 0.14 to 0.37 eV, or 14 to 27% of the species' change to the vacuum level. A line also depends on its structure: bonds 0.02 Å shorter moved one molecule's Hf 4f by 0.22 eV.", "substrate": {"about": "Its own lines are of a hole in a supercell of 128 atoms of the bulk crystal, at the slab's calculated lattice. The scales' crystals have lattices of their own, so even a pure metal's line can differ a little from the one that sets its scale.", "binding_energy_eV": {"Ti 2p3/2": {"r²SCAN": 454.73, "RPBE": 454.75, "PBEsol": 454.76}, "N 1s": {"r²SCAN": 397.22, "RPBE": 397.22, "PBEsol": 397.43}}, "clean_face's_work_function_eV": {"r²SCAN": 2.71, "RPBE": 2.63, "PBEsol": 2.91}, "work_function_with_the_species_in_r²SCAN_eV": 3.24}, "lines": [{"line": "Ru 3d5/2", "atom": "Ru1", "which_is": "Ru in Ru(dmbd)(CO)3, bonded to 7 C", "atoms_like_it_with_itself": 1, "bond_lengths_ang": {"C": "1.88 to 2.24"}, "height_over_the_clean_face's_outermost_heavy_atom_ang": 3.2, "binding_energy_eV": {"r²SCAN": 281.42, "RPBE": 281.29, "PBEsol": 281.17}, "shifts": [{"from": "free Ru(dmbd)(CO)3's Ru bonded to 7 C", "eV": {"r²SCAN": -3.28, "RPBE": -3.3, "PBEsol": -3.14}, "initial-state_part_in_r²SCAN_eV": -1.15, "final-state_part_in_r²SCAN_eV": -2.13}], "in_r²SCAN": {"bader_charge_without_and_with_the_hole_e": [0.68, 0.29], "species'_gain_of_bader_electrons_with_the_hole": 0.78, "correction_for_the_hole's_images_already_included_eV": -0.02}}, {"line": "O 1s", "atom": "O2", "which_is": "O in Ru(dmbd)(CO)3, bonded to C, and to Ti of the surface", "atoms_like_it_with_itself": 2, "bond_lengths_ang": {"C": [1.22], "surface Ti": [2.14]}, "height_over_the_clean_face's_outermost_heavy_atom_ang": 2.1, "binding_energy_eV": {"r²SCAN": 532.38, "RPBE": 532.24, "PBEsol": 532.37}, "shifts": [{"from": "free Ru(dmbd)(CO)3's O bonded to C", "eV": {"r²SCAN": -4.09, "RPBE": -4.12, "PBEsol": -3.92}, "initial-state_part_in_r²SCAN_eV": -1.63, "final-state_part_in_r²SCAN_eV": -2.46}], "in_r²SCAN": {"bader_charge_without_and_with_the_hole_e": [-1.24, -0.78], "species'_gain_of_bader_electrons_with_the_hole": 0.77, "correction_for_the_hole's_images_already_included_eV": -0.01}}, {"line": "O 1s", "atom": "O3", "which_is": "O in Ru(dmbd)(CO)3, bonded to C, and to Ti of the surface", "atoms_like_it_with_itself": 1, "bond_lengths_ang": {"C": [1.17], "surface Ti": [2.5]}, "height_over_the_clean_face's_outermost_heavy_atom_ang": 2.4, "binding_energy_eV": {"r²SCAN": 533.43, "RPBE": 533.26, "PBEsol": 533.36}, "shifts": [{"from": "free Ru(dmbd)(CO)3's O bonded to C", "eV": {"r²SCAN": -3.01, "RPBE": -3.08, "PBEsol": -2.89}, "initial-state_part_in_r²SCAN_eV": -0.71, "final-state_part_in_r²SCAN_eV": -2.3}], "in_r²SCAN": {"bader_charge_without_and_with_the_hole_e": [-1.24, -0.78], "species'_gain_of_bader_electrons_with_the_hole": 0.76, "correction_for_the_hole's_images_already_included_eV": -0.01}}, {"line": "C 1s", "atom": "C4", "which_is": "C in Ru(dmbd)(CO)3, bonded to O and Ru, and to Ti of the surface", "atoms_like_it_with_itself": 2, "bond_lengths_ang": {"O": [1.22], "Ru": [1.92], "surface Ti": [2.29]}, "height_over_the_clean_face's_outermost_heavy_atom_ang": 2.0, "binding_energy_eV": {"r²SCAN": 285.5, "RPBE": 285.39, "PBEsol": 285.61}, "shifts": [{"from": "free Ru(dmbd)(CO)3's C bonded to O and Ru", "eV": {"r²SCAN": -4.79, "RPBE": -4.68, "PBEsol": -4.48}, "initial-state_part_in_r²SCAN_eV": -1.34, "final-state_part_in_r²SCAN_eV": -3.45}], "in_r²SCAN": {"bader_charge_without_and_with_the_hole_e": [0.56, -0.14], "species'_gain_of_bader_electrons_with_the_hole": 1.02, "correction_for_the_hole's_images_already_included_eV": 0.0}}, {"line": "C 1s", "atom": "C5", "which_is": "C in Ru(dmbd)(CO)3, bonded to O and Ru", "atoms_like_it_with_itself": 1, "bond_lengths_ang": {"O": [1.17], "Ru": [1.88]}, "height_over_the_clean_face's_outermost_heavy_atom_ang": 2.9, "binding_energy_eV": {"r²SCAN": 286.47, "RPBE": 286.25, "PBEsol": 286.46}, "shifts": [{"from": "free Ru(dmbd)(CO)3's C bonded to O and Ru", "eV": {"r²SCAN": -3.84, "RPBE": -3.83, "PBEsol": -3.65}, "initial-state_part_in_r²SCAN_eV": -0.69, "final-state_part_in_r²SCAN_eV": -3.15}], "in_r²SCAN": {"bader_charge_without_and_with_the_hole_e": [0.88, 0.18], "species'_gain_of_bader_electrons_with_the_hole": 0.98, "correction_for_the_hole's_images_already_included_eV": 0.0}}, {"line": "C 1s", "atom": "C6", "which_is": "C in Ru(dmbd)(CO)3, bonded to 3 C and Ru", "atoms_like_it_with_itself": 2, "bond_lengths_ang": {"C": [1.43, 1.44, 1.5], "Ru": [2.23]}, "height_over_the_clean_face's_outermost_heavy_atom_ang": 4.5, "doubt": "The hole draws much of an electron from the slab, although it lies over 4 Å above the surface. That state may be weak in a spectrum, whose main line would then lie higher.", "binding_energy_eV": {"r²SCAN": 285.46, "RPBE": 285.37, "PBEsol": 285.48}, "shifts": [{"from": "free Ru(dmbd)(CO)3's C bonded to 3 C and Ru", "eV": {"r²SCAN": -2.85, "RPBE": -2.89, "PBEsol": -2.76}, "initial-state_part_in_r²SCAN_eV": -0.9, "final-state_part_in_r²SCAN_eV": -1.95}], "in_r²SCAN": {"bader_charge_without_and_with_the_hole_e": [-0.06, -1.19], "species'_gain_of_bader_electrons_with_the_hole": 0.81, "correction_for_the_hole's_images_already_included_eV": -0.03}}, {"line": "C 1s", "atom": "C7", "which_is": "C in Ru(dmbd)(CO)3, bonded to 2 H, C and Ru", "atoms_like_it_with_itself": 2, "bond_lengths_ang": {"H": [1.08, 1.08], "C": [1.43], "Ru": [2.24]}, "height_over_the_clean_face's_outermost_heavy_atom_ang": 4.9, "doubt": "With a hole in every cell the work function is under 2 eV, so the species probably draws too many electrons. In one such test, putting the holes twice as far apart cut those by 30%, and the line by 0.11 eV. The hole draws much of an electron from the slab, although it lies over 4 Å above the surface. That state may be weak in a spectrum, whose main line would then lie higher.", "binding_energy_eV": {"r²SCAN": 284.4, "RPBE": 284.37, "PBEsol": 284.43}, "shifts": [{"from": "free Ru(dmbd)(CO)3's C bonded to 2 H, C and Ru", "eV": {"r²SCAN": -2.71, "RPBE": -2.76, "PBEsol": -2.62}, "initial-state_part_in_r²SCAN_eV": -0.92, "final-state_part_in_r²SCAN_eV": -1.79}], "in_r²SCAN": {"bader_charge_without_and_with_the_hole_e": [-0.16, -1.21], "species'_gain_of_bader_electrons_with_the_hole": 0.8, "correction_for_the_hole's_images_already_included_eV": -0.07}}, {"line": "C 1s", "atom": "C8", "which_is": "C in Ru(dmbd)(CO)3, bonded to 3 H and C", "atoms_like_it_with_itself": 2, "bond_lengths_ang": {"H": [1.09, 1.09, 1.09], "C": [1.5]}, "height_over_the_clean_face's_outermost_heavy_atom_ang": 4.0, "doubt": "With a hole in every cell the work function is under 2 eV, so the species probably draws too many electrons. In one such test, putting the holes twice as far apart cut those by 30%, and the line by 0.11 eV. The hole draws much of an electron from the slab, although it lies over 4 Å above the surface. That state may be weak in a spectrum, whose main line would then lie higher.", "binding_energy_eV": {"r²SCAN": 285.93, "RPBE": 285.87, "PBEsol": 285.76}, "shifts": [{"from": "free Ru(dmbd)(CO)3's C bonded to 3 H and C", "eV": {"r²SCAN": -2.28, "RPBE": -2.33, "PBEsol": -2.25}, "initial-state_part_in_r²SCAN_eV": -0.76, "final-state_part_in_r²SCAN_eV": -1.52}], "in_r²SCAN": {"bader_charge_without_and_with_the_hole_e": [0.03, -1.1], "species'_gain_of_bader_electrons_with_the_hole": 0.62, "correction_for_the_hole's_images_already_included_eV": -0.08}}, {"line": "Ti 2p3/2", "atom": "Ti9", "which_is": "surface Ti bonded to 5 N, and to 2 C of the species", "atoms_like_it_with_itself": 1, "bond_lengths_ang": {"N": [2.17, 2.17, 2.19, 2.2, 2.41], "species C": [2.29, 2.3]}, "height_over_the_clean_face's_outermost_heavy_atom_ang": 0.3, "binding_energy_eV": {"r²SCAN": 454.89, "RPBE": 454.88, "PBEsol": 454.88}, "shifts": [{"from": "the substrate's own line", "eV": {"r²SCAN": 0.17, "RPBE": 0.12, "PBEsol": 0.12}, "initial-state_part_in_r²SCAN_eV": 0.21, "final-state_part_in_r²SCAN_eV": -0.04}], "in_r²SCAN": {"bader_charge_without_and_with_the_hole_e": [1.82, 1.45], "correction_for_the_hole's_images_already_included_eV": 0.0}}, {"line": "Ti 2p3/2", "atom": "Ti10", "which_is": "surface Ti bonded to 5 N, and to O of the species", "atoms_like_it_with_itself": 3, "bond_lengths_ang": {"N": [2.08, 2.12, 2.13, 2.14, 2.15], "species O": [2.14]}, "height_over_the_clean_face's_outermost_heavy_atom_ang": -0.1, "binding_energy_eV": {"r²SCAN": 454.94, "RPBE": 454.92, "PBEsol": 454.92}, "shifts": [{"from": "the substrate's own line", "eV": {"r²SCAN": 0.21, "RPBE": 0.17, "PBEsol": 0.16}, "initial-state_part_in_r²SCAN_eV": 0.32, "final-state_part_in_r²SCAN_eV": -0.11}], "in_r²SCAN": {"bader_charge_without_and_with_the_hole_e": [1.89, 1.51], "range_of_the_like_atoms'_initial-state_shifts_from_this_one_eV": [-0.06, 0.0], "correction_for_the_hole's_images_already_included_eV": 0.0}}], "agreement_of_the_functionals": {"shifts_whose_sign_they_agree_on": 10, "shifts_whose_sign_they_disagree_on": 0, "their_mean_span": "0.15 eV, or 6% of the shifts' mean size"}, "clean_face's_top_atoms'_binding_energies_in_r²SCAN_eV": ["Ti bonded to 5 N, 0.2 Å deep: 454.80", "Ti bonded to 6 N, 2.2 Å deep: 454.55"], "structure": {"about": "In Å, with z along the outward normal. The atoms with lines are numbered, and the rest of the species and the slab's nearest atoms follow.", "cell_ang": [[10.77, 0.0, 0.0], [0.0, 10.77, 0.0], [0.0, 0.0, 23.0]], "atoms": ["Ru1 0.00 0.00 0.00", "O2 1.23 2.44 -1.17", "O3 2.41 -1.62 -0.84", "C4 0.63 1.37 -1.19", "C5 1.53 -1.03 -0.34", "C6 -1.79 0.37 1.27", "C7 -1.17 -0.83 1.72", "C8 -1.46 2.88 0.78", "Ti9 -0.24 0.16 -2.93", "Ti10 -1.89 -2.32 -3.30", "C 0.37 1.38 1.72", "C -0.97 1.55 1.28", "C -3.20 0.38 0.76", "H 1.05 2.22 1.57", "H 0.60 0.77 2.58", "H -0.62 3.50 0.47", "H -2.15 2.79 -0.06", "H -1.98 3.41 1.58", "H -3.36 1.07 -0.07", "H -3.89 0.67 1.57", "H -3.49 -0.63 0.44", "H -1.72 -1.75 1.56", "H -0.52 -0.84 2.58", "C -1.03 -1.11 -1.18", "O -1.78 -2.07 -1.17", "N -1.88 -2.33 -5.38", "N -3.97 -2.75 -3.26", "N -1.47 -4.41 -3.25", "Ti 1.41 2.63 -3.30", "N -2.35 -0.23 -3.31", "N 0.23 -1.95 -3.30", "N -0.70 2.25 -3.31", "N 1.89 0.53 -3.31", "N -0.23 0.15 -5.33", "Ti 2.28 -1.53 -3.34", "Ti -2.27 -0.27 -5.39", "Ti -1.47 -4.38 -5.39", "Ti 0.18 -1.88 -5.38", "Ti -3.94 -2.74 -5.39", "Ti -4.38 -0.68 -3.40", "Ti -3.54 -4.82 -3.39", "Ti 0.60 -4.01 -3.40", "Ti -2.73 1.81 -3.40", "N 1.01 -6.06 -3.26", "N 3.50 3.05 -3.25", "N 2.68 -3.60 -3.26", "N -6.43 -1.10 -3.26", "Ti -0.63 2.18 -5.40", "Ti 1.81 0.55 -5.38"]}, "run_times": ["the ground state of a slab in VASP, in PBEsol and then RPBE and then r²SCAN (127 atoms): 3,776 s on 16 vCPUs (AMD EPYC).", "a core hole of a slab in VASP, in PBEsol and then RPBE and then r²SCAN, 10 runs (127 atoms): 2,733 to 6,958 s each on 16 vCPUs (AMD EPYC, Intel Xeon)."]}